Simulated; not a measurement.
{"formula": "KMnScF6", "space_group": "P-31c", "property": "electric field gradients and quadrupole couplings", "method": {"name": "r²SCAN+U (U = 1.7 eV on Mn)", "program": "dft", "known_error": "In our tests on 74 crystals, none a known magnet or with a U, 83 quadrupole couplings lay typically 10% from the measured ones, but small ones can be far off, and in four salts with nearly degenerate d orbitals Fe's Mössbauer splittings were mostly 1.6 to 3 times too large."}, "notes": ["The gradients are for atoms at rest. Vzz is the tensor's principal value of largest size. A coupling is the size of eQVzz/h, for the isotope's tabulated quadrupole moment Q (Stone, IAEA, INDC(NDS)-0833, 2021).", "The gradients are those of the magnetic state, whose order, uneven filling of the orbitals or slight distortion can give a site a gradient or an asymmetry that the structure's symmetry forbids. Where it makes a site's atoms differ, the largest is given. An NQR line leaves out the hyperfine field of that order, which would split it.", "The remaining notes are on the crystal's structure and ground state.", "In our tests on five chlorides and bromides, the gap in r²SCAN with a U was up to 1.5 eV too narrow. We have tested no fluoride, whose gap may be several eV too narrow.", "r²SCAN+U can choose the wrong magnetic order, or give one to a crystal that really has none."], "caution": "Some of these results are doubtful; see the notes after them.", "values": {"sites": {"K": {"Vzz_1e21_V_per_m2": -0.43, "asymmetry": 0.0, "isotope": "39K", "quadrupole_coupling_size_MHz": 0.628, "highest_NQR_line_MHz": 0.314}, "Mn": {"Vzz_1e21_V_per_m2": 1.95, "asymmetry": 0.0, "isotope": "55Mn", "quadrupole_coupling_size_MHz": 15.6, "highest_NQR_line_MHz": 4.68}, "Sc": {"Vzz_1e21_V_per_m2": 1.36, "asymmetry": 0.0, "Vzz_axis": "along c", "isotope": "45Sc", "quadrupole_coupling_size_MHz": 7.23, "highest_NQR_line_MHz": 1.55}, "F": {"Vzz_1e21_V_per_m2": 2.79, "asymmetry": 0.96}}}, "structure": {"cell": {"a": 5.599, "c": 11}, "sites": [["K", "2b", 0, 0, 0], ["Mn", "2c", "1/3", "2/3", 0.25], ["Sc", "2d", "2/3", "1/3", 0.25], ["F", "12i", 0.0136, 0.3841, 0.6496]], "relaxed_in": "r²SCAN+U (U = 1.7 eV on Mn)", "starting_structure": "a calculated one from the Alexandria database"}, "ground_state": {"method": "r²SCAN+U", "program": "dft", "energy_above_hull_meV_per_atom": 37, "magnetic_order": "ferromagnetic", "kind_of_order_is_decided_in_this_method": false}, "notes_on_the_results": {"notes": ["Where the asymmetry is near 1, Vzz's sign and axis say little.", "The remaining notes are on the crystal's structure and ground state.", "The magnetic order is undecided, since the lowest states are too close to rank with confidence.", "The gap depends on the order: in r²SCAN+U and on the same k-points, another state, with opposed spins and no net moment, has a gap that is 0.15 eV wider."]}, "run_times": {"this_property": ["r²SCAN+U single point with electric field gradients (18 atoms, 196 k-points, spin-polarised): 20 s on 16 vCPUs (Intel Xeon)."]}}